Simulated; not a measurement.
{"formula": "La2ScSi2", "space_group": "Immm", "property": "Bader charges", "method": {"name": "r²SCAN, with Bader's analysis of the density", "program": "our DFT code", "known_error": "In our tests on over 100 crystals, our DFT code's and VASP's mean charges of an element differed by 0.01 e in the median, and by about 0.3 e at most, in perchlorates, where our DFT code's match a calculation with all the electrons."}, "notes": ["A Bader charge is not an oxidation state: in a salt it's usually smaller, and in an alloy it also counts how the atoms share the space.", "Our own script averages the atoms' charges, and gives any maximum of the density on a bond between two like atoms of a non-metal or metalloid to those atoms.", "Electrons between the atoms, as in an electride, count as an atom's unless the density has a maximum there.", "The remaining notes are on the crystal's structure and ground state.", "r²SCAN can give a metal moments that are too large, or that the real one lacks, and can choose the wrong order."], "caution": "The crystal's structure or ground state is in some doubt; see the notes after the results.", "values": {"mean_charges_e": {"La": 1.18, "Sc": 1.04, "Si": -1.7}, "mean_basin_volumes_Å3": {"La": 25.9, "Sc": 17.5, "Si": 29.8}}, "structure": {"cell": {"a": 4.315, "b": 6.142, "c": 9.728}, "sites": [["La", "4i", 0, 0, 0.2952], ["Sc", "2b", 0, 0.5, 0.5], ["Si", "4g", 0, 0.2931, 0]], "relaxed_in": "r²SCAN", "starting_structure": "a calculated one from the Alexandria database"}, "ground_state": {"method": "r²SCAN", "program": "our DFT code", "energy_above_hull_meV_per_atom": 29, "magnetic_order": "antiferromagnetic"}, "notes_on_the_results": {"notes": ["The remaining notes are on the crystal's structure and ground state.", "Another structure of this formula, one from the Materials Project in space group P4/mbm, lies 13 meV per atom below the crystal.", "In its magnetic order, a distortion shifts atoms by up to 0.01 Å, which is averaged out in the structure that is given."]}, "run_times": {"this_property": ["Our DFT code, r²SCAN single point with Bader charges (10 atoms, 384 k-points, spin-polarised): 1.8 min on 16 vCPUs (Intel Xeon)."]}}